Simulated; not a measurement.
{"formula": "Y4MnOSe6", "space_group": "P6_3mc", "property": "vacancy", "of": {"defect": "Y vacancy", "site": ["Y", "2b", "1/3", "2/3", 0], "charge": 0}, "method": {"name": "r²SCAN supercell, relaxed in a fixed cell", "program": "dft", "known_error": "In 25 pure metals the vacancy's energy was 0.3 eV from the measured one on average and up to 1.1 eV off, and five vacancies other than O's in compounds with a gap were 0.2 to 1.1 eV too low; no alloy or metallic compound was checked, and of magnetic compounds only two oxides, whose O vacancies were 0.3 and 0.9 eV too high."}, "notes": ["It is in an antiferromagnetic supercell of 96 atoms that repeats every 11.6 Å.", "In the compound the chemical potential of Y is at most its element's, and wherever it is lower, the vacancy costs less by as much.", "Only the neutral defect was calculated, though in a crystal with a gap a charged one may cost less.", "An element's sites are numbered in the order in which the structure lists them.", "The remaining notes are on the crystal's structure and ground state.", "r²SCAN can choose the wrong magnetic order, or give one to a crystal that really has none."], "caution": "Some of these results are doubtful; see the notes after them.", "structure": {"cell": {"a": 9.405, "c": 6.833}, "sites": [["Y", "2b", "1/3", "2/3", 0], ["Y", "6c", 0.2026, 0.7974, 0.4498], ["Mn", "2a", 0, 0, 0.2888], ["O", "2b", "1/3", "2/3", 0.3309], ["Se", "6c", 0.1291, 0.8709, 0.0579], ["Se", "6c", 0.4664, 0.5336, 0.7351]], "relaxed_in": "r²SCAN", "starting_structure": "a guess, made by putting other elements into another crystal's structure, and relaxing or resizing it with learned potentials"}, "values": {"formation_energy_with_its_atom_put_in_its_element_eV": 6.63, "the_same_with_no_atom_moved_eV": 8.29, "element_as": "hcp Y (space group P6_3/mmc, ferromagnetic in r²SCAN, unlike the real metal; the moments lower that metal by about 40 meV per Y atom)", "change_of_net_moment_muB": null}, "ground_state": {"method": "r²SCAN", "program": "dft", "energy_above_hull_meV_per_atom": 62, "magnetic_order": "antiferromagnetic"}, "notes_on_the_results": {"notes": ["Of the sites that DFT relaxed, the cheapest is Y1.", "Relaxing moves the nearest atom, O, by 0.25 Å outwards. The distances that shorten by 0.4 Å or more, to under 3.6 Å, are 1 Se–Y from 3.63 to 3.03 Å, 1 Se–Se from 3.75 to 2.39 Å and 2 Se–Y from 3.63 to 3.22 Å. Further out, 2 Se move by 0.7 Å.", "It has a net moment of 0.31 μB. This cell's electrons don't divide between the spins in whole numbers, as a lone defect's would, so its moment is unsure. The crystal's gap in r²SCAN is 1.97 eV, and the vacancy leaves 1.0 empty states about 0.1 eV above the valence band. Further empty levels lie down to about 0.3 eV under the conduction band.", "Many real oxides, nitrides and halides trap a hole on one or two anions beside a cation's vacancy, and a functional without exact exchange tends to spread it. So such a vacancy's empty levels may lie much deeper in the gap, and nothing here shows that it is a shallow acceptor.", "A learned potential (PET-OMat) gave DFT its first guesses. It also pushed the atoms around this vacancy to look for other minima, and the lowest that it reached in that way led DFT to the form that counts. Such a search can miss a still lower one. 19 further starting structures for DFT had a new bond between two of the vacancy's anions, or one anion moved into the empty site. Those gave no clearly lower form. Also relaxed: Y2 from a starting structure with bonded anions, 0.04 eV higher (its largest move is Se's 0.77 Å and its shortest new contact is Se–Se at 2.39 Å); Y1 from a starting structure with bonded anions, 0.10 eV higher (its largest move is Se's 0.75 Å and its shortest new contact is Se–Se at 2.39 Å); Y2 from a starting structure with bonded anions, 0.10 eV higher (its largest move is Se's 1.00 Å and its shortest new contact is Se–Se at 2.42 Å); another Y2 from a starting structure with bonded anions, 0.20 eV higher; Y2 from its first guess, 0.22 eV higher; Y1 from a starting structure with an anion in the empty site, 0.24 eV higher; another Y2 from a starting structure with an anion in the empty site, 0.26 eV higher; Y2 from a starting structure with bonded anions, 0.30 eV higher; another Y2 from its first guess, 0.35 eV higher; Y1 from its first guess, 0.47 eV higher; Y2 from a starting structure with an anion in the empty site, 1.27 eV higher; another Y2 from a starting structure with an anion in the empty site, 1.35 eV higher; and 1 more.", "The remaining notes are on the crystal's structure and ground state.", "Without a U, the gap in r²SCAN of a compound with moments on an open d shell can be several times too narrow."]}, "run_times": {"this_property": ["The learned potential PET-OMat, relaxations of a supercell with a vacancy (95 atoms, 3 defect positions): 88 s on 16 vCPUs (AMD EPYC).", "r²SCAN relaxation in a fixed cell, 27 runs (4 k-points, spin-polarised): from 67 s (95 atoms, 5 steps) to 11 min (95 atoms, 20 steps) on 16 vCPUs (AMD EPYC), summing to 2.4 h.", "r²SCAN single point, 28 runs (spin-polarised): from 18 s (48 atoms, 8 k-points) to 3.1 min (95 atoms, 8 k-points) on 16 vCPUs, summing to 37 min.", "Together these used 49 vCPU-hours.", "Its runs, timed or not, include those on the perfect crystal, but not any shared ones behind its element's energy."]}}